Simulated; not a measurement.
{"formula": "ScFe4Zn8", "space_group": "I4/mmm", "property": "magnetocrystalline anisotropy and orbital moments", "method": {"name": "r²SCAN with spin–orbit coupling, in the projected form, by second variation, summed by tetrahedra, without the spins' canting", "program": "dft", "known_error": "On 20 ferromagnetic metals in our tests, given their measured structures and orders, it had the measured easy direction for 16 and the anisotropy constant within a factor of two for 10, but another order can reverse its sign. r²SCAN has no unique form for spins that can tilt. On 60 random magnets with small cells, in the DFT code but with smearing, older PAW data and coarser k-meshes, the spin–orbit part in its multicollinear form, which we trust less, differed from the projected form's by a median of 21%, and had the other sign for 6."}, "notes": ["The anisotropy is for 0 K, and includes the dipolar energy. We haven't tested the orbital moments against measurements.", "The remaining notes are on the crystal's structure and ground state.", "r²SCAN puts the magnetic metals Cr, Fe and Co too low in energy beside many of their compounds, so one that has been made can seem unstable, most of all where that element is among its competing phases.", "r²SCAN can give a metal moments that are too large, or that the real one lacks, and can choose the wrong order."], "values": {"anisotropy_constant_MJ_per_m3": -0.55, "anisotropy_energy_meV_per_magnetic_atom": -0.16, "easy_plane_at_right_angles_to": "c", "direction_is_clear_of_the_k_point_error": true, "orbital_moments_μB": {"spins along c": {"Fe": 0.055}, "spins along a": {"Fe": 0.057}}}, "structure": {"cell": {"a": 8.591, "c": 5.013}, "sites": [["Sc", "2a", 0, 0, 0], ["Fe", "8f", 0.25, 0.25, 0.25], ["Zn", "8i", 0.3368, 0, 0], ["Zn", "8j", 0.2783, 0.5, 0]], "relaxed_in": "r²SCAN", "starting_structure": "a calculated one from the Alexandria database"}, "ground_state": {"method": "r²SCAN", "program": "dft", "energy_above_hull_meV_per_atom": 94, "magnetic_order": "antiferromagnetic"}, "notes_on_the_results": {"notes": ["In the calculated order, spins are parallel out to 2.51 Å, and opposed in all of the Fe–Fe pairs at 4.30 Å and in all at 4.97 Å. The real crystal's pattern can be another.", "Spin–orbit coupling is added to the collinear state by second variation. In r²SCAN the spin moments within atomic spheres are Fe ±2.63 μB.", "The spins lie in the plane at right angles to c. Along c they cost 0.158 meV per magnetic atom more, so K = −0.55 MJ/m³, to within about 0.01 from the k-points and how they are summed.", "In meV per magnetic atom, the energy along a less that along c is made of −0.230 from spin–orbit coupling in second variation with smearing, −0.005 from removing the smearing and +0.077 from the dipolar fields between the atoms (without a sample's shape). Half the change in each element's spin–orbit energy is Sc +0.004, Fe −0.226, Zn −0.003. That splits what two elements cause together equally between them, and would add up to the first part if second order were exact.", "Orbital moments are means over a site's atoms, projected on orthogonalised (Löwdin) atomic orbitals, in second variation, and positive where parallel to the atom's spin.", "The dipolar part is summed over the spin density of the run without spin–orbit coupling. It leaves out each atom's field on itself, taking an atom to be all the points that lie nearest to it. With touching spheres as the atoms, it would be +0.075 meV per magnetic atom, in place of +0.077.", "In its projected form, r²SCAN sees the spin density only along the direction that is being tested, so a tilt of the spins away from that direction has no exchange field. Symmetry lets the spins cant when they lie along some of these directions. The projected form leaves out the energy of that canting, which can exceed the whole anisotropy, and reverse its sign.", "The finest k-mesh has 2,880 points. The directions' energies are summed on it by tetrahedra, which have no smearing but converge more slowly with the k-mesh. The density, the spin and orbital moments and the elements' shares have a Gaussian smearing of 0.1 eV. The PAW data and the cutoff, of 561 eV, are the defaults of the DFT code."]}, "run_times": {"this_property": ["r²SCAN single point (13 atoms, 360 k-points, spin-polarised): 45 s on 8 vCPUs (Intel Xeon).", "NumPy and SciPy, dipolar sum over the spin density: 8 s on 8 vCPUs (Intel Xeon).", "r²SCAN single point with force-theorem magnetic anisotropy, continued from the converged state (13 atoms, 360 k-points, 2,880-point k-mesh for the non-self-consistent bands, spin-polarised): 8.3 min on 8 vCPUs (Intel Xeon).", "Together these used 74 vCPU-minutes."]}}